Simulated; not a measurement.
{"formula": "MgCrBO4", "space_group": "Pnma", "property": "magnetic ground state among collinear orders", "method": {"name": "r²SCAN+U (U = 1 eV on Cr)", "program": "dft", "known_error": "On oxides and halides with a U in our tests, it told rightly whether a magnet has a net moment or is an antiferromagnet in 158 of 184, missed measured ordered moments by 0.3 μB on average, and gave an order to 10 of 11 that really have none. Its competing phases and elements may have used one too. Put on one zero, their energies agreed within 0.13 meV per atom in nine of ten, but about one magnetic run in fifty ended in another state."}, "notes": ["The moments are spins alone, and a site's is that within a sphere whose radius is about 0.4 of its atom's shortest bond.", "In our tests on oxides, the gap in r²SCAN with a U missed measured ones by 0.5 eV on average, and was about as often too wide as too narrow."], "caution": "Some of these results are doubtful; see the notes after them.", "values": {"magnetic_order": "antiferromagnetic", "kind_of_order_is_decided_in_this_method": true, "net_moment_μB_per_formula_unit": 0.0, "site_moments_μB": {"Cr": [2.41, -2.41]}, "list_of_orders": [{"order": "spins opposed in all of the Cr–Cr pairs at 2.92 Å, all at 4.41 Å and half at 5.43 Å", "energy_meV_per_magnetic_atom": -17.0}, {"order": "the ground state's order (spins opposed in all of the Cr–Cr pairs at 2.92 Å, none at 4.41 Å and all at 5.43 Å)", "energy_meV_per_magnetic_atom": -16.2}, {"order": "spins opposed in all of the Cr–Cr pairs at 2.92 Å, none at 4.41 Å and half at 5.43 Å", "energy_meV_per_magnetic_atom": -16.1}, {"order": "spins opposed in all of the Cr–Cr pairs at 2.92 Å, none at 4.41 Å and none at 5.43 Å", "energy_meV_per_magnetic_atom": -16.0}, {"order": "parallel spins", "energy_meV_per_magnetic_atom": 0}]}, "structure": {"cell": {"a": 9.939, "b": 5.792, "c": 4.424}, "sites": [["Mg", "4c", 0.2244, 0.25, 0.4886], ["Cr", "4a", 0, 0, 0], ["B", "4c", 0.4088, 0.25, 0.9162], ["O", "4c", 0.0509, 0.25, 0.7268], ["O", "4c", 0.4124, 0.25, 0.245], ["O", "8d", 0.1544, 0.5437, 0.2786]], "relaxed_in": "r²SCAN+U (U = 1 eV on Cr)", "starting_structure": "a guess, made by putting other elements into another crystal's structure, and relaxing or resizing it with learned potentials"}, "ground_state": {"method": "r²SCAN+U", "program": "dft", "energy_above_hull_meV_per_atom": 0}, "notes_on_the_results": {"notes": ["By their coarse meshes of k-points, the list's energies can be several meV off.", "With no atom moved, an order that alternates from cell to cell lies 0.7 meV per Cr lower than the order that the search found.", "Spins are opposed in all of the Cr–Cr pairs at 2.90 Å. The spins form alternating (110) layers, 2.5 Å apart.", "No state is clearly lower than this one, of those found from 16 collinear starts. The list's distances and energies, per Cr, are from rougher runs with fewer k-points, on the structure relaxed from parallel spins. With the two compared states relaxed and with the full k-points, this state lies 20 meV per Cr below parallel spins. The list leaves out further states, from −8.6 up."]}}